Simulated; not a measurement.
{"property": "XPS core-level shifts at a defect", "host": "rutile GeO₂", "formula": "GeO2", "space_group": "P4_2/mnm", "defect": "As on a site of Ge next to Si on a site of Ge", "symbol": "As_Ge–Si_Ge(+1)", "charge": 1, "series": ["Core-level shifts of As in rutile GeO₂", "Core-level shifts of Si in rutile GeO₂", "Core-level shifts of the host's atoms around a guest on a site of Ge next to Si on a site of Ge in rutile GeO₂"], "method": "Every value is calculated by DFT, and not measured, in the plane-wave PAW program VASP 6.6.1. The cell has 144 sites, on a lattice from r²SCAN in our DFT code, with one mean-value k-point, a cutoff of 410 eV, a finer grid for the density than usual and the PAW files As_GW, Ge_d_GW, O and Si_GW. The start is the lowest state of this charge in an earlier search of many sites, shapes and spins, in r²SCAN and HSE06. Its relaxation is in the meta-GGA r²SCAN, as a closed shell. That state's bonds, charges and core levels are used to choose at most three atoms, within 5.5 Å of the defect. On that structure, r²SCAN, the screened hybrid HSE06 and the GGA PBEsol give each one's binding energy as the difference of two total energies (ΔSCF), without and with a whole core hole. Its electron leaves the cell, the valence electrons relax, and the atoms and the other core electrons are held. The hole has no spin, and there is no spin–orbit coupling. Such an energy holds a constant of the PAW file, so only its shift is given, from a reference in the same supercell. Our own code aligns each cell with the perfect one by its far atoms' core levels, and takes out the potential of a charged defect's images, as Kumagai and Oba's point charges (Phys. Rev. B 89, 195205) in the crystal's calculated static permittivity. Bader charges are from critic2, with the smooth valence density summed in the whole density's basins, so they can differ from all-electron ones. The warm-ups start from neutral atoms' density, which in a charged cell draws a harmless warning from VASP's mixer (BRMIX).", "definitions": "A positive shift is to a higher binding energy. It's that between two peaks of one sample, with one Fermi level, in the limit of few defects. A defect that moves the Fermi level also moves all the peaks together, which isn't counted. A charged defect's own potential is counted, with no screening by free carriers or by a nearby defect of the other sign. The initial-state part is from the Kohn–Sham core level in the ground state, and the screening part is the rest, which is negative where the electrons screen the hole better than at the reference. The final state is the one that an SCF with a closed shell reached, and there are no satellites, widths or intensities. Few atoms lie beside a dilute defect, so a shift doesn't show that its peak could be seen. A small v is a vacancy.", "lab_check": "This method missed its lab check, whose mark was a mean miss of 25%. On 36 shifts of a host's atom with one or two known bonds changed, r²SCAN's mean miss was 0.63 eV, or 56% of the measured shifts' mean size (59% in HSE06 and 52% in PBEsol). Of the 34 that were measured at 0.3 eV or more, it gave 33 the right sign and 1 almost no shift, but it gave the smaller shift of Si–H in silicon the wrong sign. All are lines of O, C, Si, Ge or As, so no metal's line was checked, and none was measured at a lone defect in a bulk crystal. They are of the same bond at a surface, at an interface or in a film, where its strain, screening and charge differ. Our shift was too large in 13 of the 14 where our defect was charged (mostly O–H), and too small in 15 of the 22 where it was neutral. On 6 shifts between two forms of a guest, mostly in heavily doped or implanted samples, r²SCAN's mean miss was 2.55 eV (89%), with every sign right. Most of that miss is from two shifts in SiO₂ between forms of opposite charge, which it made about 2.5 times too large.", "known_error": "In our tests in r²SCAN, a cell about twice as large moved 35 shifts at 16 charged defects by a mean 0.02 eV (1.5% of their mean size) and at most 0.08, and 12 shifts at 6 neutral ones by a mean 0.04 eV (6%) and at most 0.15, at a deep defect in silicon. A cutoff of 600 eV with harder PAW files for the light elements moved 20 shifts by a mean 0.01 eV (0.7%). Like atoms' core levels in the perfect cells differ by up to 0.04 eV, and mostly by under 0.01, so a shift of under 0.1 eV means little. Searching 61 defects again, with three times the random moves, found a lower state at 7 of their 183 stable charges (4%).", "notes": ["This PAW file for As freezes the shallow 3d shell that holds the hole, which can put its shifts off, above all beside O or F. ", "In our tests on a few gas molecules, the frozen core of this PAW file for Si made Si 2p shifts about 10% larger than all-electron ΔSCF's in PySCF with bonds to F or Cl, and about 20% with bonds to O."], "lines": [{"line": "As 3d", "atom": "As1", "which": "the defect's own As", "neighbours_in_r²SCAN": "6 O at 1.83 to 1.86 Å", "Bader_charge_in_r²SCAN_e": 2.79, "against": "the line of As_Ge(+1) in the same crystal", "shift_eV": {"r²SCAN": -0.03, "HSE06": -0.03, "PBEsol": -0.03}, "agreement_between_methods": "The three methods agree that it's within 0.1 eV of zero. They span 0.00 eV.", "parts_in_r²SCAN_eV": {"initial_state": -0.03, "screening": 0.0}, "alignment_and_images_included_in_r²SCAN_eV": 0.02, "reference_sites_in_r²SCAN": [{"neighbours": "6 O at 1.83 to 1.86 Å", "Bader_charge_e": 2.79}]}, {"line": "Si 2p", "atom": "Si2", "which": "the defect's own Si", "neighbours_in_r²SCAN": "6 O at 1.79 to 1.93 Å", "Bader_charge_in_r²SCAN_e": 3.25, "against": "the line of Si_Ge(0) in the same crystal", "shift_eV": {"r²SCAN": 0.32, "HSE06": 0.33, "PBEsol": 0.31}, "agreement_between_methods": "The three methods agree on the sign. They span 0.02 eV, or 6% of their mean size.", "parts_in_r²SCAN_eV": {"initial_state": 0.32, "screening": 0.0}, "alignment_and_images_included_in_r²SCAN_eV": 0.3, "reference_sites_in_r²SCAN": [{"neighbours": "6 O at 1.79 to 1.85 Å", "Bader_charge_e": 3.25}]}, {"line": "O 1s", "atom": "O10", "which": "the O whose bonds the defect changes most, or one of several such, which is on or near a site of its own, 1.8 Å from the nearest part of the defect", "neighbours_in_r²SCAN": "1 As at 1.84 Å, 1 Ge at 1.92 Å and 1 Si at 1.93 Å", "Bader_charge_in_r²SCAN_e": -1.3, "against": "the line of O in the perfect crystal", "shift_eV": {"r²SCAN": 0.67, "HSE06": 0.67, "PBEsol": 0.63}, "agreement_between_methods": "The three methods agree on the sign. They span 0.04 eV, or 6% of their mean size.", "parts_in_r²SCAN_eV": {"initial_state": 0.75, "screening": -0.08}, "alignment_and_images_included_in_r²SCAN_eV": 0.32, "reference_sites_in_r²SCAN": [{"neighbours": "3 Ge at 1.88 to 1.91 Å", "Bader_charge_e": -1.29}]}], "structure_in_r²SCAN": {"shape": "One As lies on a 6-fold site of Ge, with 6 O at 1.83 to 1.86 Å. One Si lies on a 6-fold site of Ge, with 6 O at 1.79 to 1.93 Å. Those two atoms are 3.45 Å apart.", "largest_force_eV_per_Å": 0.03, "triplet_above_the_closed_shell_at_this_structure_and_k_point_eV": 3.13, "nearest_and_most_shifted_atoms": {"columns": "atom, x, y and z (Å from the defect's middle), Bader charge (e), and initial-state shift (eV; As 3d, Ge 2p, O 1s and Si 2p) from its own site in the perfect crystal, or for one of the defect's own atoms from its reference", "rows": ["As1 1.113 -1.113 -0.708 +2.79 -0.03", "Si2 -1.113 1.113 0.708 +3.25 +0.32", "O3 -0.252 1.911 -0.638 -1.41 +0.22", "O4 -1.911 0.252 -0.638 -1.41 +0.22", "O5 -0.240 1.894 2.057 -1.40 +0.21", "O6 -1.893 0.240 2.057 -1.40 +0.21", "O7 -2.385 2.385 0.717 -1.40 +0.24", "O8 1.959 -1.959 0.674 -1.23 +0.83", "O9 0.281 -0.281 -2.105 -1.23 +0.90", "O10 0.252 -0.252 0.674 -1.30 +0.75", "O11 1.965 -1.965 -2.104 -1.23 +0.79", "O12 -0.188 -2.441 -0.716 -1.24 +0.73", "O13 2.441 0.188 -0.716 -1.24 +0.73", "Ge14 -1.098 1.098 -2.113 +2.58 +0.37", "Ge15 -1.075 1.075 3.547 +2.58 +0.27", "Ge16 1.118 -1.117 2.158 +2.58 +0.43", "Ge17 1.132 -1.132 -3.601 +2.58 +0.45"]}, "references": {"As_Ge(+1)": "One As lies on a 6-fold site of Ge, with 6 O at 1.83 to 1.86 Å.", "Si_Ge(0)": "One Si lies on a 6-fold site of Ge, with 6 O at 1.79 to 1.85 Å."}, "primitive_cell_Å": ["0.0000 0.0000 2.8701", "4.4116 0.0000 0.0000", "0.0000 4.4116 0.0000"], "supercell_matrix": [[3, 0, 2], [-3, 2, 0], [-3, 0, 2]], "nearest_image_Å": 12.3}, "run_times": ["r²SCAN relaxation in VASP, with core levels and a triplet's single point, 3 runs (144 atoms): 695 to 1,054 s each on 16 vCPUs (Intel Xeon).", "r²SCAN relaxation of the perfect cell in VASP, with core levels (144 atoms): 446 s on 16 vCPUs (AMD EPYC).", "r²SCAN single point in VASP, and its Bader charges in critic2, 4 runs (144 atoms): 379 to 471 s each on 16 vCPUs (AMD EPYC, Intel Xeon).", "r²SCAN single points without a core hole and with each, in VASP, from a semilocal warm-up, 4 runs (144 atoms): 425 to 952 s each on 16 vCPUs (AMD EPYC, Intel Xeon).", "HSE06 single point without a core hole, in VASP, from a semilocal warm-up, 4 runs (144 atoms): 1,258 to 1,445 s each on 16 vCPUs (AMD EPYC).", "HSE06 single point with a core hole, in VASP, from a semilocal warm-up, 6 runs (144 atoms): 884 to 1,593 s each on 16 vCPUs (AMD EPYC, Intel Xeon).", "PBEsol single points without a core hole and with each, in VASP, from a semilocal warm-up, 4 runs (144 atoms): 212 to 812 s each on 16 vCPUs (AMD EPYC).", "PBEsol single point without a core hole, in VASP, from a semilocal warm-up (144 atoms): 263 s on 16 vCPUs (AMD EPYC)."]}